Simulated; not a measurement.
{"formula": "BaAcSbTe", "space_group": "R3m", "property": "effective masses", "method": {"name": "r²SCAN+rVV10 without spin–orbit coupling or phonons, as the bare bands' conductivity masses, averaged over each edge's carriers at 300 K", "program": "The DFT code and BoltzTraP2 26.3.1", "known_error": "In our tests against HSE06 with spin–orbit coupling, r²SCAN's mean masses were 8% off for the electrons of 12 semiconductors and 13% off for the holes of nine, which were mostly too light."}, "notes": ["A carrier's mass is the harmonic mean over directions.", "The distance to the next band is the least at one k-point, among the states within 0.1 eV of the edge.", "Spin–orbit coupling on its heavy atoms can change the masses markedly.", "Spin–orbit coupling splits a degenerate valence top, and can make the holes' density-of-states mass lighter.", "Coordinates of k are in the reciprocal axes of the conventional cell.", "The remaining notes are on the crystal's structure and ground state.", "Without spin–orbit coupling, a narrow gap in r²SCAN+rVV10 of a compound of Sb, Te, Hg or Tl can be too wide as well as too narrow.", "With spin–orbit coupling a gap in r²SCAN+rVV10 is usually too narrow, so it needn't be nearer the real one than the gap without."], "values": {"electron_mass_mₑ": 0.31, "electron_masses_by_direction_mₑ": {"in the ab plane": 0.31, "along c": 0.32}, "electron_density_of_states_mass_mₑ": 0.84, "effective_density_of_conduction_states_at_300_K_per_cm3": 1.9e+19, "conduction_bottom_at": "zone-boundary point k = (0, 0.5, 1)", "distance_to_the_next_conduction_band_eV": 2.28, "hole_mass_mₑ": 0.58, "hole_masses_by_direction_mₑ": {"in the ab plane": 0.54, "along c": 0.71}, "hole_density_of_states_mass_mₑ": 0.96, "effective_density_of_valence_states_at_300_K_per_cm3": 2.4e+19, "valence_top_at": "Γ", "distance_to_the_next_valence_band_eV": 0.0}, "structure": {"cell": {"a": 4.861, "c": 24.104}, "sites": [["Ba", "3a", 0, 0, 0], ["Ac", "3a", 0, 0, 0.4931], ["Sb", "3a", 0, 0, 0.7527], ["Te", "3a", 0, 0, 0.2429]], "relaxed_in": "r²SCAN+rVV10", "starting_structure": "a calculated one from the Alexandria database"}, "ground_state": {"method": "r²SCAN+rVV10", "program": "dft", "energy_above_hull_meV_per_atom": 59, "magnetic_order": "none"}, "notes_on_the_results": {"notes": ["Two bands meet at the valence top, to within 5 meV."]}, "run_times": {"this_property": ["r²SCAN+rVV10 single point with band energies, 2 runs (4 atoms, 196 k-points): 28 s (bands at 48 k-points) and 50 s (bands at 216 k-points) on 4 vCPUs (Intel Xeon).", "r²SCAN+rVV10 single point with band energies, 4 runs (4 atoms, 196 k-points): from 21 s (bands at 260 k-points) to 32 s (bands at 320 k-points) on 16 vCPUs (Intel Xeon), summing to 1.7 min.", "BoltzTraP2, band interpolation and Boltzmann transport (4 atoms, 4 bands, 737 irreducible k-points): 23 s on 4 vCPUs (AMD EPYC).", "Together these used 33 vCPU-minutes."]}}